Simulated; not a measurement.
{"formula": "K4Mg2PbSn", "space_group": "Amm2", "property": "band gap", "method": {"name": "HSE06, without phonons or spin–orbit coupling, but for the values that name the coupling", "program": "dft", "known_error": "In our tests on 27 semiconductors to which it gave under 1 eV, HSE06 missed the measured gap by 0.2 eV on average."}, "notes": ["The change that spin–orbit coupling makes to the gap is from HSE06 made self-consistent with it.", "Coordinates of k are in the reciprocal axes of the conventional cell."], "structure": {"cell": {"a": 6.512, "b": 11.063, "c": 8.783}, "sites": [["K", "4d", 0, 0.1703, 0], ["K", "4e", 0.5, 0.172, 0.2743], ["Mg", "4c", 0.2509, 0, 0.6403], ["Pb", "2a", 0, 0, 0.3776], ["Sn", "2b", 0.5, 0, 0.8985]], "relaxed_in": "r²SCAN", "starting_structure": "a calculated one from the Open Quantum Materials Database"}, "values": {"band_gap_eV": 0.24, "gap_type": "indirect", "valence_top_at": "zone-boundary point k = (0, 1, 0)", "conduction_bottom_at": "Γ", "least_direct_gap_eV": 0.53, "least_direct_gap_at": "Γ", "band_gap_with_spin_orbit_eV": 0.22, "least_direct_gap_with_spin_orbit_eV": 0.39}, "ground_state": {"method": "r²SCAN", "program": "dft", "energy_above_hull_meV_per_atom": 0, "band_gap_eV": 0.25, "band_gap_with_spin_orbit_eV": 0.23, "magnetic_order": "none"}, "notes_on_the_results": {"notes": ["The coupling changes the ground state's gap by at most a third, and on average narrows its direct gaps by under a third of the least one, so the bands are taken not to be inverted by it."]}, "run_times": {"this_property": ["HSE06 single point with band energies, 6 runs (8 atoms): from 10 s (3×3×3 k-mesh, bands at 5 k-points) to 39 s (54 k-points, bands at 4 k-points) on 16 vCPUs, summing to 2.4 min.", "HSE06+SOC single point with band energies, 4 runs (8 atoms, 36 k-points): from 60 s (bands at 2 k-points) to 4.0 min (bands at 5 k-points) on 16 vCPUs, summing to 8.0 min.", "Together these used 2.8 vCPU-hours."]}}